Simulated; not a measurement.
{"formula": "FeNi4Ir", "space_group": "Cmmm", "property": "electric field gradients and quadrupole couplings", "method": {"name": "r²SCAN", "program": "our DFT code", "known_error": "These runs use our DFT code's usual PAW data, as the ground state did."}, "notes": ["The gradients are for atoms at rest. Vzz is the tensor's principal value of largest size. A coupling is the size of eQVzz/h, for the isotope's tabulated quadrupole moment Q (Stone, IAEA, INDC(NDS)-0833, 2021). A site's number counts its element's sites in the structure's order.", "Spin–orbit coupling is left out, which can move the gradients at and beside Ir. In our tests it moved some heavy elements' by next to nothing, and Bi's in Bi₂Se₃ by over half.", "The gradients are those of the magnetic state, whose order, uneven filling of the orbitals or slight distortion can give a site a gradient or an asymmetry that the structure's symmetry forbids. Where it makes a site's atoms differ, the largest is given. An NQR line leaves out the hyperfine field of that order, which would split it.", "The remaining notes are on the crystal's structure and ground state.", "r²SCAN puts the magnetic metals Cr, Fe and Co too low in energy beside many of their compounds, so one that has been made can seem unstable, most of all where that element is among its competing phases.", "r²SCAN can give a metal moments that are too large, or that the real one lacks, and can choose the wrong order."], "caution": "Some of these results are doubtful; see the notes after them.", "structure": {"cell": {"a": 3.593, "b": 10.696, "c": 3.593}, "sites": [["Fe", "2a", 0, 0, 0], ["Ni", "4i", 0, 0.3299, 0], ["Ni", "4j", 0, 0.1707, 0.5], ["Ir", "2c", 0.5, 0, 0.5]], "relaxed_in": "r²SCAN", "starting_structure": "a calculated one from the Alexandria database"}, "values": {"sites": {"Fe": {"Vzz_1e21_V_per_m2": 3.26, "asymmetry": 0.05}, "Ni1": {"Vzz_1e21_V_per_m2": -1.65, "asymmetry": 0.25, "isotope": "61Ni", "quadrupole_coupling_size_MHz": 6.48, "highest_NQR_line_MHz": 3.27}, "Ni2": {"Vzz_1e21_V_per_m2": -1.61, "asymmetry": 0.55, "isotope": "61Ni", "quadrupole_coupling_size_MHz": 6.32, "highest_NQR_line_MHz": 3.31}, "Ir": {"Vzz_1e21_V_per_m2": -2.91, "asymmetry": 0.87, "Vzz_axis": "along b", "isotope": "191Ir", "quadrupole_coupling_size_MHz": 57.5, "highest_NQR_line_MHz": 32.2}}}, "ground_state": {"method": "r²SCAN", "program": "our DFT code", "energy_above_hull_meV_per_atom": 27, "magnetic_order": "ferromagnetic"}, "notes_on_the_results": {"notes": ["At Ir, a coarser mesh of k-points changes the gradient by 7%.", "By Löwdin's projections in our DFT code, Ir's d orbitals hold 8.18 electrons, and dxy + dx²−y² − (dxz + dyz)/2 − dz² is +0.01, with z along the axis of Vzz. These counts move charge from anions to cations, so they compare only between sites with like neighbours, and to about 0.03 electron. A positive imbalance makes Vzz more positive, but uneven p orbitals, which aren't counted, often outweigh it.", "The gradient at Ir is less sure than the known error says.", "The gradient at Ni1 and Ni2 is less sure than the known error says. In our repeats of gradients over 0.3 × 10²¹ V/m² that passed our other checks, our DFT code's and VASP's sizes differed by over a quarter at 17 of 48 sites of Ni, against 4% of the sites of most other elements.", "At Fe, Ni1 and Ni2, a coarser mesh of k-points may change the gradient by up to a quarter, or by 0.04 × 10²¹ V/m² where it is small.", "Where the asymmetry is near 1, Vzz's sign and axis say little."]}, "run_times": {"this_property": ["Our DFT code, r²SCAN single point with electric field gradients (6 atoms, 5,760 k-points, spin-polarised): 1.9 min on 16 vCPUs (Intel Xeon).", "Our DFT code, r²SCAN single point with electric field gradients on a coarser k-mesh as a check (6 atoms, 2,700 k-points, spin-polarised): 1.9 min on 4 vCPUs (Intel Xeon).", "Our DFT code, r²SCAN single point (6 atoms, 1,344 k-points, spin-polarised): 2.0 min on 4 vCPUs (AMD EPYC).", "Together these used 47 vCPU-minutes."]}}